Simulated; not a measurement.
{"formula": "CrCoRuSi", "space_group": "F-43m", "property": "Mössbauer parameters", "of": {"nucleus": "99Ru"}, "method": {"name": "r²SCAN", "program": "dft", "known_error": "In our tests its isomer shifts missed 11 measured ones by 0.06 mm/s on average, of a range of 1.9."}, "notes": ["The parameters are for atoms at rest. Velocities are for the γ ray of 89.4 keV.", "The hyperfine field rests on the calculated magnetic order, leaves out its orbital and dipolar parts, which can be as large, and isn't given as a value. In our tests on two oxides, with parallel spins, it was 0.9 and 2.9 times the measured one.", "The isomer shift is against Ru metal, from the density at the nucleus by a straight line that is fitted to the measured shifts of 11 sites. Four of those are complex ions, which we calculated in salts of our own choice.", "The remaining notes are on the crystal's structure and ground state.", "r²SCAN puts the magnetic metals Cr, Fe and Co too low in energy beside many of their compounds, so one that has been made can seem unstable, most of all where that element is among its competing phases.", "r²SCAN can give a metal moments that are too large, or that the real one lacks, and can choose the wrong order."], "values": {"sites": {"Ru": {"isomer_shift_mm_per_s": -0.14, "quadrupole_coupling_mm_per_s": 0, "contact_hyperfine_field_T": null}}}, "structure": {"cell": {"a": 5.759}, "sites": [["Cr", "4a", 0, 0, 0], ["Co", "4c", 0.25, 0.25, 0.25], ["Ru", "4d", 0.75, 0.75, 0.75], ["Si", "4b", 0.5, 0.5, 0.5]], "relaxed_in": "r²SCAN", "starting_structure": "a calculated one from the Open Quantum Materials Database"}, "ground_state": {"method": "r²SCAN", "program": "dft", "energy_above_hull_meV_per_atom": 84, "magnetic_order": "ferromagnetic"}, "notes_on_the_results": {"notes": ["At Ru the calculation gives a contact hyperfine field of −6.0 T, counted as positive along the crystal's net spin moment.", "By Löwdin's projections, Ru's d orbitals hold 7.51 electrons. These counts move charge from anions to cations, so they compare only between sites with like neighbours, and to about 0.03 electron."]}, "run_times": {"this_property": ["r²SCAN single point with electric field gradients (4 atoms, 28×28×28 k-mesh, spin-polarised): 48 s on 16 vCPUs (AMD EPYC).", "r²SCAN single point with electric field gradients (4 atoms, 20×20×20 k-mesh, spin-polarised): 90 s on 4 vCPUs (AMD EPYC).", "r²SCAN single point (4 atoms, 16×16×16 k-mesh, spin-polarised): 69 s on 4 vCPUs (AMD EPYC).", "Together these used 23 vCPU-minutes."]}}